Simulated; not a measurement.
{"formula": "TiNb3N4", "space_group": "Pm-3m", "property": "electron–phonon coupling and superconductivity", "method": {"name": "An attempt at harmonic phonons and their coupling to the electrons by linear response in r²SCAN, without spin–orbit coupling", "program": "dft", "known_error": "In our tests, several metals that have been made had an imaginary phonon in PBEsol, and of the 48 that didn't, three had one in r²SCAN."}, "values": {"electron_phonon_coupling_lambda": null, "superconducting_temperature_K": null}, "structure": {"cell": {"a": 4.373}, "sites": [["Ti", "1a", 0, 0, 0], ["Nb", "3c", 0, 0.5, 0.5], ["N", "1b", 0.5, 0.5, 0.5], ["N", "3d", 0.5, 0, 0]], "relaxed_in": "r²SCAN", "starting_structure": "an ordered model of a disordered alloy, made by putting other elements into a structure from the Materials Project or the Crystallography Open Database and relaxing it with the learned potential PET-OMat"}, "ground_state": {"method": "r²SCAN", "program": "dft", "energy_above_hull_meV_per_atom": 178, "magnetic_order": "none"}, "notes_on_the_results": {"notes": ["No value is given. In r²SCAN it has an imaginary harmonic phonon, of 27.5i meV at Γ. The crystal may distort, or be held by its atoms' own motion, or the functional may be wrong. Over the three modes of that frequency, N has 60% of the atoms' mean square displacement and Nb 36%. Of the mean square motion between N and its nearest neighbours (Nb and Ti), 1% is along the bonds and the rest across them. The run stops at the first phonon past about 2.5i meV, so any that it hadn't reached may be more strongly imaginary."]}, "run_times": {"this_property": ["r²SCAN single point, 2 runs (8 atoms): 4 s (108 k-points) and 9 s (11×11×11 k-mesh) on 4 vCPUs (AMD EPYC).", "r²SCAN relaxation (8 atoms, 500 k-points, 4 steps): 8 s on 4 vCPUs (AMD EPYC).", "r²SCAN DFPT electron–phonon coupling with its ground state, Boltzmann resistivity and Eliashberg equations, stopped early after an imaginary phonon (8 atoms, 9×9×9 k-mesh, 3×3×3 q-mesh): 88 s on 60 vCPUs (AMD EPYC).", "Together these used 89 vCPU-minutes."]}}